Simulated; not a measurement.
{"formula": "PaSeCl2", "space_group": "P2_1/m", "property": "band gap", "method": {"name": "HSE06, without phonons or spin–orbit coupling", "program": "our DFT code", "known_error": "We have no test on such magnets, and in our tests on four magnetic dioxides of actinides HSE06 missed the measured gap by 0.3 eV on average."}, "notes": ["Whether the gap is direct is judged in the zone of the magnetic cell, which is twice as large as the crystal's primitive cell and folds its bands.", "Spin–orbit coupling, which is left out, splits a partly filled f shell, and may change this gap markedly.", "The remaining notes are on the crystal's structure and ground state.", "Few compounds of Pa have been made, so a missing competing phase is likelier than usual.", "A partly filled 5f shell has several states in r²SCAN, and a calculation can end in one that is up to 0.1 eV per atom above the lowest, with another gap and another ranking of the magnetic orders.", "r²SCAN puts the filled 5f levels of protactinium too high and the empty ones too low, so the real gap may be much wider than r²SCAN's, as it was by 1.5 to 2 eV in our tests of three dioxides.", "r²SCAN+rVV10 can choose the wrong magnetic order, or give one to a crystal that really has none."], "caution": "The crystal's structure or ground state is in some doubt; see the notes after the results.", "values": {"band_gap_eV": 2.59, "gap_type": "indirect, but nearly direct", "least_direct_gap_eV": 2.6, "band_gap_with_spin_orbit_eV": null}, "structure": {"cell": {"a": 6.217, "b": 4.248, "c": 9.265, "beta": 91.94}, "sites": [["Pa", "2e", 0.0995, 0.25, 0.1943], ["Se", "2e", 0.7498, 0.25, 0.9824], ["Cl", "2e", 0.0705, 0.25, 0.6571], ["Cl", "2e", 0.4486, 0.25, 0.3431]], "relaxed_in": "r²SCAN+rVV10", "starting_structure": "a calculated one from the Alexandria database"}, "ground_state": {"method": "r²SCAN+rVV10", "program": "our DFT code", "energy_above_hull_meV_per_atom": 102, "band_gap_eV": 0.8, "band_gap_with_spin_orbit_eV": 0.64, "magnetic_order": "antiferromagnetic"}, "repeats": [{"of": "relaxation and ground state", "report": ["Where the record gives no value, any figure that this repeat has for it isn't a value either.", "VASP relaxed PaSeCl₂ again in r²SCAN+rVV10, from our DFT code's structure but with its own starting spins, with VASP's own PAW files and energies of the elements. Our DFT code's values are in brackets.", "It has space group P2_1/m, with a = 6.378 Å (6.217 Å), b = 4.086 Å (4.248 Å), c = 9.316 Å (9.265 Å), β = 91.66° (91.94°), and no atom shifted by more than 0.100 Å within the cell.", "Formation energy: −1.930 eV per atom (−1.947).", "Volume: 30.34 Å³ per atom (30.57).", "Gap in r²SCAN+rVV10: 0.00 eV (0.80).", "Net moment: 1.00 μB per formula unit (0.00).", "Largest site moment: 0.81 μB (0.91).", "Magnetism: undecided, since the lowest states are too close to rank with confidence. One has opposed spins and no net moment, and the results here are for another, which is ferromagnetic, with a net moment of 1.00 μB per formula unit (μ₀M = 0.096 T). The moments within atomic spheres, whose radii are about 0.4 of each atom's shortest bond and so grow with it, are Pa 0.81, Se −0.04 μB.", "This is the lowest state found from 12 collinear starts. On the structure relaxed from parallel spins, rougher runs with fewer k-points give the states these energies in meV per Pa, by the share of Pa–Pa pairs that are opposed: parallel, 0; none at 4.08 Å, none at 4.27 Å, all at 6.22 Å and none at 6.34 Å, +0.1; none at 4.08 Å, none at 4.27 Å, none at 6.22 Å and all at 6.34 Å, +3.8; none at 4.08 Å, none at 4.27 Å, all at 6.22 Å and all at 6.34 Å, +3.9; all at 4.08 Å, half at 4.27 Å, half at 6.22 Å and none at 6.34 Å, +25. With each relaxed and with the full k-points, the best other state lies 0.1 meV per Pa higher. The list leaves out further states, from +19.4 up.", "VASP gave no result for the gap in HSE06, so that hasn't been repeated."], "run_times": {"this_calculation": ["The learned potential PET-OMat, finite-difference Hessian to precondition DFT's relaxation, 6 runs: from 8 s (8 atoms) to 13 s (32 atoms) on 4 vCPUs, summing to 62 s."]}}], "notes_on_the_results": {"notes": ["HSE06 with spin–orbit coupling isn't set up here for magnets. The change that the coupling makes in r²SCAN+rVV10 would leave a gap of 2.43 eV, but what it does to this partly filled shell there needn't hold in HSE06.", "The remaining notes are on the crystal's structure and ground state.", "The crystal's relaxation moved far from the starting structure.", "The ground state's moments on protactinium are the spins alone, without the orbital moments that spin–orbit coupling brings. The real moments on protactinium, and their order, may be quite different, or they may vanish."]}, "run_times": {"this_property": ["Our DFT code, HSE06 single point with band energies, 2 runs (16 atoms, 18 k-points, bands at 8 k-points, spin-polarised): 19 to 26 min each on 16 vCPUs (Intel Xeon).", "Our DFT code, PBEsol+U single point, 2 runs (16 atoms, 6 k-points, spin-polarised): 22 s to 3.0 min each on 4 vCPUs (Intel Xeon).", "Our DFT code, PBEsol+U search for the lowest filling of the orbitals (16 atoms, 6 k-points, spin-polarised, light settings): 4.1 min on 4 vCPUs (Intel Xeon).", "Together these used 13 vCPU-hours."]}}